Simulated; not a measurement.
{"defect": "interstitial H", "place": "2.6 Å into the amorphous Al₂O₃ from interface 1, amorphous Al₂O₃ under amorphous SiO₂", "stack": "amorphous Al₂O₃ on amorphous SiO₂", "series": ["interstitial H in a stack of amorphous Al₂O₃ on amorphous SiO₂, by its depth at interface 1, amorphous Al₂O₃ under amorphous SiO₂"], "model": "The clean cell has 235 atoms and is 11.0 × 11.0 Å in the plane. It repeats 11 Å of amorphous Al₂O₃ and 13 Å of amorphous SiO₂, with no vacuum. The periodic stack has 11 Å of amorphous Al₂O₃ and 13 Å of amorphous SiO₂, with two abrupt interfaces and no hydrogen. Both glasses were melted and quenched together, with walls to keep their cations from mixing, on the learned potential NEP89, and then annealed on the learned potential PET-MAD, while a restraint kept the layers from polarising along the normal. This one was chosen from 8 that r²SCAN relaxed, by their energies, gaps, built-in fields and odd coordinations. r²SCAN aged it by keeping whichever of 140 local disturbances lowered it, and relaxed its atoms and its period at a fixed area. It is one model of many possible local structures.", "method": "Plane-wave PAW DFT in our DFT code, with waves that fade out about a cutoff of 510 eV and end at 561, the one k-point (¼, ¼, ¼) and 0.01 eV of Gaussian smearing. The meta-GGA r²SCAN and the screened hybrid HSE06 each relaxed all the atoms, at a fixed lattice. The learned potential PET-MAD, which knows no charge, relaxed 70 starts near this site and proposed 32 forms. Rough neutral single points, and then the relaxed states' orbitals, suggested which charges could be stable with the Fermi level between about -0.3 and 5.7 eV on HSE06's scale below. No charge past ±4 was tried, nor past ±2 in a cell that differs from the clean one only by an O atom or an added H. r²SCAN relaxed the likeliest forms, and some that were built by rule, with the charge +1, 0 or −1. In each charge that it held, it also relaxed any new form among the lowest two that another learned potential found from those forms and 32 or more distortions. That search had two rounds, whose starts and forms are counted together, repeats included. The second had more and other distortions, and handed up to twice as many forms to r²SCAN. HSE06 relaxed the lowest of them and further starts, with the charge +1, 0 or −1. Each charge's lowest state was then solved again, in every functional, with a free spin and a search for lower electronic states. A charge counts only if it stays at the defect. Its periodic images are removed by this study's own solution of Komsa and Pasquarello's model, with a Gaussian charge and a fitted dipole between layers of calculated permittivity, lined up at the far atoms. As a check, HSE06 relaxed each state again in a cell of twice the area, without that search. A layer's band edges are calculated apart, in the same functional on a k-mesh, and lined up by the potential at its inner atoms. They are the bulk material's, and lack a thin layer's confinement, though a monolayer's are those of the lone sheet. A crystal's have r²SCAN's shift from spin–orbit coupling, which nothing else has, and a glass's lie in the tails of its bands. No energy has vibrations or temperature.", "known_errors": "Against 10 measured levels of dangling bonds at Si and SiC under SiO₂, HSE06 was 0.58 eV off on average (28% of the gap). That failed our check, as it did no better between like cases than predicting no change. On Si its +1/0 levels were on average 0.31 eV too low (28%), and its 0/−1 levels 0.13 eV too high (12%). On SiC those of a C adatom over a second-layer C, which may not be the measured centre, were 2.01 eV too high (62%). Against 46 measured levels of main-group defects in bulk crystals, placed in the middle of such stacks' channels, HSE06 gave a value for 43, and was 0.13 eV off on average (7% of the gap). That missed our marks, but beat predicting no change between like cases. Against 24 measured levels of transition metals placed likewise, HSE06 was 0.18 eV off on average (13% of the gap). That passed our check. Against 9 measured levels in insulators, which are less surely assigned, HSE06 gave a value for 7, and was 0.54 eV off on average (8% of the insulator's calculated gap), mostly too low. That missed our marks, but beat predicting no change between like cases. Against 36 measured valence offsets at insulators, HSE06 was 0.73 eV off on average (36% of their size), mostly too low. That missed our marks, but beat predicting no change between like cases. HSE06's isotropic hyperfine couplings were a median of 22% from 9 measured ones. That missed our marks, but beat predicting no change between like cases. A 4×4 k-mesh moved r²SCAN's formation energies of seven defects by up to 0.03 eV (about 1%) in a stack on Si that is 12 Å wide, and a Si vacancy's by 0.18 eV (about 5%) in one of 11 Å. The search for forms had one round unless the method says two, and it can miss a lower one, above all in a glass. After one round, a harder search put some charge over 0.1 eV lower in r²SCAN in 18 of 70 random defects, by 0.55 eV on average (19% of those formation energies) and up to 1.3. After two, a third round did so in 8 of 50 others, by 0.47 eV on average (23% of those formation energies) and up to 1.0. A state with fewer than two unpaired electrons had our DFT code's light search for lower electronic states, and its standard one lowered none of 180 such states. In 139 defects, VASP's r²SCAN levels on the same structures differed by 0.02 eV on average (0.8% of the first layer's HSE06 gap).", "notes": ["In HSE06 these atoms have left their sites in the clean stack, by up to 1.9 Å: in charge 0, O194. The energies and levels of such a charge include that rearrangement.", "In charge +1 the atoms ended in different forms in HSE06 and r²SCAN, so part of their difference is one of structure.", "In HSE06's charge 0 the H is no atom or hydride, but still a proton on an anion, and each electron beyond charge +1 lies on the stack's own atoms beside it.", "In charge −1 it lies 3.9 Å into the amorphous Al₂O₃ from interface 1, amorphous Al₂O₃ under amorphous SiO₂."], "conventions": "Edges, levels and orbitals count from each functional's own valence edge of amorphous Al₂O₃, where that layer comes nearest to the defect. A formation energy has the Fermi level there, and exchanges atoms with H₂ molecules. Atoms keep their numbers in the clean stack. The near atoms' places count from the defect's centre, with z across the layers. Each is at its periodic image nearest that, so a bond may cross the cell's edge. An IAO charge is an atom's charge in our DFT code's intrinsic atomic orbitals. A distortion includes any shift of whole layers against each other, which so small a cell can exaggerate.", "band_edges_eV": {"HSE06": {"amorphous Al₂O₃": {"valence": 0.0, "conduction": 5.44}, "amorphous SiO₂": {"valence": -0.52, "conduction": 6.95}}, "HISS": {"amorphous Al₂O₃": {"valence": 0.0, "conduction": 6.51}, "amorphous SiO₂": {"valence": -0.51, "conduction": 8.03}}, "TASK": {"amorphous Al₂O₃": {"valence": 0.0, "conduction": 6.12}, "amorphous SiO₂": {"valence": -0.52, "conduction": 7.98}}, "r²SCAN": {"amorphous Al₂O₃": {"valence": 0.0, "conduction": 4.37}, "amorphous SiO₂": {"valence": -0.51, "conduction": 5.85}}}, "lowest held charges as the Fermi level rises through the gap of amorphous Al₂O₃": {"HSE06": ["+1", "−1"], "HISS": ["+1", "−1"], "TASK": ["+1", "−1"], "r²SCAN": ["+1", "−1"]}, "charge_transition_levels": [{"charges": "+1/0", "eV": {"HSE06": 4.85, "HISS": 5.59, "TASK": 4.71, "r²SCAN": 4.08}, "against amorphous Al₂O₃": {"in the gap": ["HSE06", "HISS", "TASK", "r²SCAN"]}, "in_HSE06": {"both_charges_can_be_the_lowest": false, "mass_weighted_distortion_angstrom_root_u": 11.2, "note": "The two charges differ in their bonds, so the distortion and any relaxation energy include that rebonding, which may have a barrier.", "from the edges of amorphous Al₂O₃, eV": {"over_valence": 4.85, "under_conduction": 0.58}, "from the edges of amorphous SiO₂, eV": {"over_valence": 5.37, "under_conduction": 2.1}, "at the fixed atoms of charge 0": {"vertical_level_eV": 1.81, "relaxation_energy_eV": 3.04}, "eV in a cell of twice the area": 4.92}}, {"charges": "+1/−1", "eV": {"HSE06": 3.62, "HISS": 4.31, "TASK": 2.87, "r²SCAN": 2.72}, "against amorphous Al₂O₃": {"in the gap": ["HSE06", "HISS", "TASK", "r²SCAN"]}, "in_HSE06": {"both_charges_can_be_the_lowest": true, "mass_weighted_distortion_angstrom_root_u": 13.2, "note": "The two charges differ in their bonds, so the distortion and any relaxation energy include that rebonding, which may have a barrier.", "from the edges of amorphous Al₂O₃, eV": {"over_valence": 3.62, "under_conduction": 1.81}, "from the edges of amorphous SiO₂, eV": {"over_valence": 4.14, "under_conduction": 3.33}, "eV in a cell of twice the area": 3.72}}, {"charges": "0/−1", "eV": {"HSE06": 2.39, "HISS": 3.03, "TASK": 1.03, "r²SCAN": 1.36}, "against amorphous Al₂O₃": {"in the gap": ["HSE06", "HISS", "TASK", "r²SCAN"]}, "in_HSE06": {"both_charges_can_be_the_lowest": false, "mass_weighted_distortion_angstrom_root_u": 19.5, "note": "The two charges differ in their bonds, so the distortion and any relaxation energy include that rebonding, which may have a barrier.", "from the edges of amorphous Al₂O₃, eV": {"over_valence": 2.39, "under_conduction": 3.05}, "from the edges of amorphous SiO₂, eV": {"over_valence": 2.91, "under_conduction": 4.56}, "at the fixed atoms of charge 0": {"vertical_level_eV": 5.87, "relaxation_energy_eV": 3.48}, "eV in a cell of twice the area": 2.53}}], "U = E(q+1) + E(q−1) − 2E(q), in eV, by q": {"0": {"HSE06": -2.46, "HISS": -2.56, "TASK": -3.68, "r²SCAN": -2.72}}, "charge_states": [{"charge": "+1", "formation_energy_eV": {"HSE06": -3.14, "HISS": -3.78, "r²SCAN": -2.29}, "in_HSE06": {"net_spin_moment_mu_B": 0, "atoms": [{"atom": "H236", "bonds_angstrom": {"O194": 0.983}, "iao_charge": 0.38}, {"atom": "Al30", "bonds_angstrom": {"O177": 1.752, "O60": 1.777, "O175": 1.777, "O96": 1.795}, "bond_angles_degrees": [95.1, 99.4, 107.7, 116.1, 117.7, 121.6], "iao_charge": 1.36, "iao_charge_in_the_clean_stack": 1.33}, {"atom": "O194", "bonds_angstrom": {"H236": 0.983, "Al13": 1.782, "Al2": 2.011}, "bond_angles_degrees": [102.7, 108.5, 147.0], "iao_charge": -0.78, "iao_charge_in_the_clean_stack": -0.9}], "new_bonds_angstrom": {"Al2–O110": 2.08, "Al18–O92": 2.14, "O194–H236": 0.98}, "broken_bonds_angstrom": {"Al30–O194": 3.14}, "largest_move_of_a_host_atom_angstrom": {"within 5 Å": 0.84, "beyond": 0.25}, "included_correction_for_periodic_images_eV": 0.14, "near_atoms_angstrom": {"O194": [0.38, 0.27, 0.28], "H236": [0.87, 0.3, -0.58], "Al13": [-0.23, 1.9, 0.64], "Al2": [0.85, -1.56, 0.98], "O62": [-0.81, -1.99, 0.17], "O71": [-1.88, -0.38, -1.73], "Al34": [-0.93, -1.85, -1.63], "O177": [2.08, 0.62, -1.64], "Al52": [-2.23, -1.3, 1.02], "O178": [-2.33, 0.36, 1.57], "O112": [2.06, -1.97, -0.28], "O106": [0.36, -1.3, -2.64], "O224": [-0.16, 1.81, 2.38], "O96": [0.92, 2.98, -0.18], "O72": [0.03, 1.42, -2.83], "Al19": [2.87, -0.95, -1.5], "Al30": [2.19, 2.33, -1.27], "O60": [3.69, 2.19, -0.33], "O175": [2.04, 3.48, -2.62]}}, "change of HSE06's formation energy in a cell of twice the area, eV": -0.1, "higher_forms_without_the_electronic_search": {"r²SCAN": [{"eV_higher": 0.04, "net_spin_moment_mu_B": 0, "new_bonds_angstrom": {"Al2–O110": 2.06, "Al18–O92": 2.15, "O194–H236": 0.99}, "broken_bonds_angstrom": {"Al30–O194": 3.16}}, {"eV_higher": 0.5, "net_spin_moment_mu_B": 0, "new_bonds_angstrom": {"O218–H236": 0.97}, "broken_bonds_angstrom": {"Al23–O218": 2.77}}, {"eV_higher": 0.68, "net_spin_moment_mu_B": 0, "new_bonds_angstrom": {"Al2–O110": 1.86, "Al13–O178": 1.9, "Al19–O106": 2.25, "O194–H236": 0.96}, "broken_bonds_angstrom": {"Al2–O194": 2.86, "Al8–O178": 2.91, "Al47–O116": 2.74}}]}}, {"charge": "0", "formation_energy_eV": {"HSE06": 1.72, "HISS": 1.81, "r²SCAN": 1.79}, "in_HSE06": {"net_spin_moment_mu_B": 1, "atoms": [{"atom": "H236", "bonds_angstrom": {"O194": 0.984}, "iao_charge": 0.35}, {"atom": "Al13", "bonds_angstrom": {"O218": 1.768, "O96": 1.776, "O224": 1.787}, "bond_angles_degrees": [89.0, 107.1, 109.7], "iao_charge": 0.98, "iao_charge_in_the_clean_stack": 1.37}, {"atom": "Al2", "bonds_angstrom": {"O112": 1.75, "O194": 1.751, "O54": 1.763, "O110": 1.818}, "bond_angles_degrees": [102.9, 106.1, 106.4, 108.3, 115.8, 116.4], "iao_charge": 1.36, "iao_charge_in_the_clean_stack": 1.37}, {"atom": "O62", "bonds_angstrom": {"Al34": 1.744, "Al52": 1.857, "Al6": 1.86}, "bond_angles_degrees": [98.4, 104.2, 153.9], "iao_charge": -0.91, "iao_charge_in_the_clean_stack": -0.9}, {"atom": "O194", "bonds_angstrom": {"H236": 0.984, "Al2": 1.751, "Al52": 1.931}, "bond_angles_degrees": [112.8, 121.0, 125.6], "iao_charge": -0.77, "iao_charge_in_the_clean_stack": -0.9}, {"atom": "Al30", "bonds_angstrom": {"O177": 1.734, "O60": 1.78, "O175": 1.791, "O96": 1.796}, "bond_angles_degrees": [94.6, 97.0, 110.4, 117.1, 117.2, 121.9], "iao_charge": 1.35, "iao_charge_in_the_clean_stack": 1.33}, {"atom": "Al37", "bonds_angstrom": {"O101": 1.688, "O221": 1.782, "O99": 1.815, "O100": 1.856}, "bond_angles_degrees": [84.3, 93.2, 95.9, 121.2, 123.4, 128.1], "iao_charge": 1.38, "iao_charge_in_the_clean_stack": 1.35}, {"atom": "O197", "bonds_angstrom": {"Si155": 1.63, "Al27": 1.727}, "bond_angles_degrees": [162.4], "iao_charge": -0.94, "iao_charge_in_the_clean_stack": -0.89}], "new_bonds_angstrom": {"Al2–O110": 1.82, "Al3–O74": 2.1, "Al6–O62": 1.86, "Al15–O189": 2.26, "Al18–O92": 2.04, "Al22–O54": 2.22, "Al52–O194": 1.93, "O194–H236": 0.98}, "broken_bonds_angstrom": {"Al2–O62": 3.17, "Al13–O194": 2.89, "Al30–O194": 4.24, "Al37–O197": 2.99}, "largest_move_of_a_host_atom_angstrom": {"within 5 Å": 1.93, "beyond": 0.55}, "hirshfeld_spins": {"Al13": 0.47, "H236": 0.1, "O194": 0.08}, "hyperfine_couplings_MHz": [{"atom": "Al13", "isotope": "Al-27", "isotropic": 1129.1, "principal_values": [1084.4, 1085.2, 1217.7]}, {"atom": "O194", "isotope": "O-17", "isotropic": -85.3, "principal_values": [-107.8, -74.3, -73.8]}, {"atom": "O96", "isotope": "O-17", "isotropic": -81.1, "principal_values": [-96.2, -74.0, -72.9]}, {"atom": "O224", "isotope": "O-17", "isotropic": -35.3, "principal_values": [-43.4, -31.3, -31.2]}], "localised_orbitals": [{"eV": 2.79, "spin": "up", "filling": 1.0, "share_on_the_near_atoms": 0.89, "largest_shares": {"Al13": 0.39, "H236": 0.22, "O96": 0.06, "O194": 0.06}}, {"eV": 5.41, "spin": "down", "filling": 0.0, "share_on_the_near_atoms": 0.69, "largest_shares": {"Al13": 0.27, "H236": 0.15, "O96": 0.06}}], "included_correction_for_periodic_images_eV": 0.0, "near_atoms_angstrom": {"H236": [0.0, 0.0, 0.0], "O194": [-0.15, -0.77, 0.6], "Al13": [-0.41, 2.1, 0.46], "Al2": [1.19, -1.73, 1.18], "Al52": [-2.02, -1.2, 0.8], "O71": [-1.92, -0.47, -1.7], "O177": [2.08, 0.61, -1.58], "O106": [0.33, -1.26, -2.44], "O178": [-2.36, 0.43, 1.48], "O224": [-0.13, 1.8, 2.2], "Al34": [-1.06, -2.03, -1.74], "O112": [2.23, -2.02, -0.2], "O62": [-1.5, -2.69, -0.18], "O72": [0.03, 1.4, -2.85], "O96": [0.9, 3.11, -0.2], "Al19": [2.84, -0.97, -1.49], "Al30": [2.14, 2.31, -1.22], "O54": [2.27, -0.93, 2.32], "O218": [-1.73, 3.2, 0.89], "O110": [0.55, -3.36, 1.68], "Al6": [-1.37, -3.91, 1.21], "O60": [3.7, 2.21, -0.35], "O175": [2.05, 3.44, -2.6], "Al27": [5.44, 1.51, -6.88], "O221": [4.88, 3.18, -7.21], "O197": [-4.89, 1.15, -8.43], "O100": [-3.96, 3.99, -8.5], "Si155": [-4.42, 0.35, -9.77], "Al37": [5.2, 3.98, -8.77], "O99": [5.28, -5.34, -8.1], "O101": [4.53, 3.46, -10.23]}}, "change of HSE06's formation energy in a cell of twice the area, eV": -0.04, "higher_forms_without_the_electronic_search": {"r²SCAN": [{"eV_higher": 0.22, "net_spin_moment_mu_B": 1, "new_bonds_angstrom": {"Al2–O110": 2.0, "Al18–O92": 2.15, "Al22–O54": 2.19, "O194–H236": 0.98}, "broken_bonds_angstrom": {"Al30–O194": 3.19}}, {"eV_higher": 0.4, "net_spin_moment_mu_B": 1, "new_bonds_angstrom": {"Al2–O110": 2.04, "Al18–O92": 2.24, "Al22–O54": 2.19, "O194–H236": 0.97}, "broken_bonds_angstrom": {"Al30–O194": 3.1}}, {"eV_higher": 0.54, "net_spin_moment_mu_B": 1}]}}, {"charge": "−1", "formation_energy_eV": {"HSE06": 4.11, "HISS": 4.84, "r²SCAN": 3.15}, "in_HSE06": {"net_spin_moment_mu_B": 0, "atoms": [{"atom": "H236", "bonds_angstrom": {"Al33": 1.666, "Al45": 1.934}, "bond_angles_degrees": [98.8], "iao_charge": -0.25}, {"atom": "Al37", "bonds_angstrom": {"O101": 1.704, "O221": 1.78, "O99": 1.804, "O100": 1.825}, "bond_angles_degrees": [83.7, 92.2, 99.0, 120.4, 123.7, 126.6], "iao_charge": 1.36, "iao_charge_in_the_clean_stack": 1.35}, {"atom": "O197", "bonds_angstrom": {"Si155": 1.635, "Al27": 1.744}, "bond_angles_degrees": [156.7], "iao_charge": -0.92, "iao_charge_in_the_clean_stack": -0.89}, {"atom": "Al51", "bonds_angstrom": {"O82": 1.817, "O89": 1.826, "O172": 1.843, "O73": 1.933}, "bond_angles_degrees": [84.2, 92.7, 105.1, 108.5, 112.7, 144.7], "iao_charge": 1.34, "iao_charge_in_the_clean_stack": 1.36}, {"atom": "O114", "bonds_angstrom": {"Si135": 1.624, "Al12": 1.782}, "bond_angles_degrees": [109.9], "iao_charge": -0.9, "iao_charge_in_the_clean_stack": -0.88}], "new_bonds_angstrom": {"Al5–O89": 1.99, "Al33–H236": 1.67, "Al45–H236": 1.93, "Al51–O73": 1.93}, "broken_bonds_angstrom": {"Al37–O197": 2.6, "Al51–O114": 2.35}, "largest_move_of_a_host_atom_angstrom": {"within 5 Å": 1.01, "beyond": 0.5}, "localised_orbitals": [{"eV": 0.19, "spin": "both", "filling": 1.0, "share_on_the_near_atoms": 0.8, "largest_shares": {"H236": 0.32, "O218": 0.15, "O113": 0.08, "O73": 0.07}}], "included_correction_for_periodic_images_eV": 0.01, "near_atoms_angstrom": {"O194": [0.7, 0.77, -0.04], "Al2": [0.99, -0.88, 0.54], "O62": [-0.63, -1.62, 0.15], "Al13": [-0.27, 2.08, 0.62], "Al34": [-0.87, -1.82, -1.66], "Al52": [-2.14, -1.27, 1.03], "O71": [-1.91, -0.43, -1.86], "O112": [2.12, -1.83, -0.43], "O178": [-2.35, 0.36, 1.61], "Al30": [1.76, 1.97, -1.2], "O224": [-0.18, 1.77, 2.35], "O106": [0.38, -1.28, -2.76], "O177": [2.27, 0.55, -2.07], "O72": [0.03, 1.59, -2.69], "H236": [-2.1, 2.07, -1.33], "O96": [0.76, 3.18, -0.28], "Al45": [-1.75, 1.05, -2.94], "Al19": [2.98, -0.99, -1.76], "Al33": [-3.09, 3.24, -1.98], "O73": [-1.93, 2.86, -3.61], "O172": [-1.51, 0.65, -4.77], "Al51": [-2.39, 2.16, -5.35], "O82": [-4.14, 1.67, -5.46], "O89": [-2.19, 3.79, -6.15], "O114": [-1.7, 1.7, -7.55], "Al12": [-1.89, 0.02, -8.09], "Al27": [-5.38, 1.46, -6.78], "Si135": [-0.71, 2.5, -8.56], "O221": [5.07, 3.11, -7.11], "O197": [-4.87, 1.24, -8.44], "O100": [-3.66, 3.75, -8.5], "Si155": [-4.35, 0.42, -9.75], "Al37": [-5.47, 3.75, -8.7], "O99": [-5.34, 5.43, -8.07], "O101": [4.74, 3.44, -10.18]}}, "change of HSE06's formation energy in a cell of twice the area, eV": 0.1, "higher_forms_without_the_electronic_search": {"r²SCAN": [{"eV_higher": 0.23, "net_spin_moment_mu_B": 0, "new_bonds_angstrom": {"Al5–O89": 2.05, "Al33–H236": 1.87}, "broken_bonds_angstrom": {"Al37–O197": 2.54}}, {"eV_higher": 0.27, "net_spin_moment_mu_B": 0, "new_bonds_angstrom": {"Al2–O110": 1.91, "Al3–O74": 2.18, "Al6–O62": 1.86, "Al13–O178": 2.2, "Al13–H236": 1.62, "Al18–O92": 2.13, "Al22–O54": 2.26, "Al52–O194": 1.9}, "broken_bonds_angstrom": {"Al2–O62": 2.84, "Al30–O194": 3.81, "Al37–O197": 2.95}}, {"eV_higher": 0.4, "net_spin_moment_mu_B": 0, "new_bonds_angstrom": {"Al3–O74": 2.02, "Al15–O189": 1.96, "Al34–H236": 1.75, "Al37–O190": 2.08, "Al46–O92": 2.01, "Al52–H236": 1.84}, "broken_bonds_angstrom": {"Al37–O197": 3.27}}, {"eV_higher": 0.75, "net_spin_moment_mu_B": 0, "new_bonds_angstrom": {"Al2–H236": 1.58, "Al6–O62": 1.92, "Al52–H236": 1.78}, "broken_bonds_angstrom": {"Al2–O62": 3.38}}, {"eV_higher": 0.85, "net_spin_moment_mu_B": 0, "new_bonds_angstrom": {"Al13–H236": 1.79, "Al36–H236": 1.75}}]}}], "agreement_of_the_functionals": {"formation_energies_of_one_sign": "3 of 3"}, "run_times": ["r²SCAN relaxation in our DFT code, 30 runs (235 to 236 atoms): 40 to 1,394 s each on 16 vCPUs (AMD EPYC, AMD EPYC 9755, Intel Xeon, Intel Xeon Platinum 8259CL, Intel Xeon Platinum 8488C).", "search of the defect's forms with the learned potential PET-MAD, 2 runs (236 atoms): 522 to 553 s each on 16 vCPUs (AMD EPYC).", "r²SCAN single point with a search for lower states in our DFT code, 6 runs (235 to 236 atoms): 67 to 554 s each on 16 vCPUs (AMD EPYC, Intel Xeon, Intel Xeon 6975P-C, Intel Xeon Platinum 8488C).", "r²SCAN rough single points on the proposed forms in our DFT code, 7 runs (236 atoms): 52 to 182 s each on 16 vCPUs (AMD EPYC, Intel Xeon, Intel Xeon 6975P-C).", "relaxations with a learned potential, and not DFT, 6 runs (236 atoms): 10 to 26 s each on one shared H100.", "HSE06 relaxation in our DFT code, 2 runs (235 to 470 atoms): 16 to 18 s each on one H200.", "HSE06 single point with a search for lower states in our DFT code (235 atoms): 25 s on one H200.", "HSE06 relaxation in our DFT code, 4 runs (236 atoms): 315 to 1,594 s each on 16 vCPUs (AMD EPYC 9755, Intel Xeon).", "HSE06 single point with a search for lower states in our DFT code, 6 runs (236 atoms): 904 to 3,249 s each on 16 vCPUs (AMD EPYC, Intel Xeon).", "HISS single point with a search for lower states in our DFT code, 3 runs (236 atoms): 929 to 1,372 s each on 16 vCPUs (AMD EPYC, Intel Xeon).", "HISS single point with a search for lower states in our DFT code (235 atoms): 36 s on one H200.", "TASK single point with a search for lower states in our DFT code, 4 runs (235 to 236 atoms): 71 to 263 s each on 16 vCPUs (AMD EPYC, Intel Xeon).", "HSE06 relaxation in our DFT code, 2 runs (471 atoms): 655 to 713 s each on 32 vCPUs (AMD EPYC).", "HSE06 relaxation in our DFT code (471 atoms): 68 s on one H100."]}